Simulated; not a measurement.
{"formula": "HfMoN2", "space_group": "Pnma", "property": "dilute substitutional solute", "of": {"solute": "O", "on_the_site_of": "N"}, "method": {"name": "r²SCAN supercell, relaxed in a fixed cell and corrected for its strain", "program": "dft", "known_error": "In pure non-magnetic metals, plain r²SCAN missed 22 measured heats of solution by 0.13 eV on average and up to 0.5, 32 changes of volume by 0.6 Å³ and up to 3.8, with transition metals' the worst, and 18 bindings with a vacancy by 0.07 eV and up to 0.2, and all three heats at saturation were 0.3 to 0.7 eV too high; no compound was checked."}, "notes": ["One atom of O took the place of one of N in a supercell of 96 atoms that repeats every 10.6 Å, and the atoms were relaxed in the fixed cell. Each of two unlike sites was calculated.", "An element's sites are numbered in the order in which the structure lists them.", "The values leave out spin–orbit coupling."], "values": {"replaces": "N", "site": ["N", "4c", 0.1575, 0.25, 0.7564], "heat_of_solution_from_its_element_eV": -2.38, "chemical_potential_of_the_replaced_atom_for_that_heat_from_its_element_eV": -1.09, "heat_of_solution_at_saturation_eV": 1.96, "change_of_volume_Å3_per_solute_atom": 0.9}, "structure": {"cell": {"a": 5.481, "b": 3.025, "c": 10.459}, "sites": [["Hf", "4c", 0.0896, 0.25, 0.1521], ["Mo", "4c", 0.4297, 0.25, 0.9059], ["N", "4c", 0.1575, 0.25, 0.7564], ["N", "4c", 0.2809, 0.25, 0.5026]], "relaxed_in": "r²SCAN", "starting_structure": "a calculated one from the Alexandria database"}, "ground_state": {"method": "r²SCAN", "program": "dft", "energy_above_hull_meV_per_atom": 15, "magnetic_order": "none"}, "notes_on_the_results": {"notes": ["Its heat of solution on N1 is −2.38 eV, counted from O₂ molecules, so dissolving it gives off heat. That is for the growth of the host that favours the solute most, with a chemical potential, counted from the element at 0 K, of −1.09 eV for N, in equilibrium with elemental Mo and solid Mo₅N₆ (structure by analogy). The heat would be −2.32 eV on N2. At saturation the heat on N1 is 1.96 eV, with chemical potentials, counted from the elements at 0 K, of −4.34 eV for O and −1.09 eV for N, in equilibrium with elemental Mo, solid Hf₃N₄ from the Materials Project, solid Mo₅N₆ (structure by analogy) and solid Hf₂ON₂ from the Materials Project. That heat depends on how stable solid Mo₅N₆ really is, for which only a predicted structure was used. The higher the heat at saturation, the less dissolves there. The other elements' sites weren't calculated, and may be cheaper.", "With the O on N1, relaxing moves the nearest atoms: 2 Mo by 0.04 Å outwards; 4 Hf by 0.06 Å outwards. The O ends 0.06 Å off the site, and as nearest neighbours has 2 Mo at 2.18 Å and 4 Hf at 2.26 to 2.42 Å. By the cell's stress and the host's bulk modulus, each atom of O would swell the crystal by 0.9 Å³, or 8% of a mean atom's volume. This state has no moments, and no run started with one on the solute.", "On N2 the O would change the volume by +0.6 Å³, and has 3 Mo at 2.20 to 2.27 Å and 3 Hf at 2.30 to 2.38 Å.", "No site between the atoms was calculated. Each cell was relaxed again after the O had been pushed 0.3 Å off its place, so that no symmetry could hold it. That gained no more than 0.02 eV. A lower form may still have been missed. Zero-point motion and the entropy of vibrations are left out."]}, "run_times": {"this_property": ["Choice of a supercell: 2 s on 16 vCPUs (Intel Xeon).", "r²SCAN single point (16 atoms, 1,134 k-points): 3.2 min on 4 vCPUs (AMD EPYC 7R43).", "r²SCAN single point, 6 runs: from 20 s (16 atoms, 1,134 k-points) to 8.0 min (96 atoms, 189 k-points) on 16 vCPUs, summing to 18 min.", "r²SCAN relaxation in a fixed cell, 6 runs (96 atoms, 16 k-points): from 67 s (4 steps) to 3.4 min (7 steps) on 16 vCPUs, summing to 14 min.", "Together these used 8.8 vCPU-hours.", "Its runs, timed or not, include those on the perfect crystal, but not any shared ones behind its elements' energies and its competing phases."]}}